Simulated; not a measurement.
{"formula": "CaGe(PO4)2", "space_group": "C2/c", "property": "spin–orbit splittings at the band edges", "method": {"name": "r²SCAN with spin–orbit coupling", "program": "dft", "known_error": "In our tests on 11 semiconductors with no atom heavier than tellurium, r²SCAN's split-off energies were typically 5% under the measured ones (in Carrier and Wei, arXiv:cond-mat/0403409), while its gaps are usually too narrow, and its spin splittings have had only one test against measurement (Sakano et al., arXiv:1205.3005)."}, "notes": ["The bands, and so the gap, were made self-consistent with spin–orbit coupling, with no atom moved.", "The crystal has an inversion, which with time reversal keeps every level twofold, so no band's spins are split.", "Coordinates of k are in the reciprocal axes of the conventional cell.", "The remaining notes are on the crystal's structure and ground state.", "The gap in r²SCAN is typically 20 to 30% too narrow, by our tests."], "values": {"r²SCAN_gap_without_the_coupling_eV": 5.23, "r²SCAN_gap_with_the_coupling_eV": 5.23, "valence_top_at": "zone-boundary point k = (1, 0, 0)", "conduction_bottom_at": "Γ", "valence_spin_splitting_meV": 0, "valence_spin_splitting_coefficient_α_eV_Å": 0, "conduction_spin_splitting_meV": 0, "conduction_spin_splitting_coefficient_α_eV_Å": 0}, "structure": {"cell": {"a": 15.698, "b": 5.083, "c": 7.779, "beta": 116.88}, "sites": [["Ca", "4e", 0, 0.6704, 0.25], ["Ge", "4c", 0.25, 0.25, 0], ["P", "8f", 0.1423, 0.2366, 0.256], ["O", "8f", 0.0444, 0.2775, 0.0924], ["O", "8f", 0.1433, 0.0293, 0.858], ["O", "8f", 0.161, 0.4663, 0.4025], ["O", "8f", 0.2259, 0.2292, 0.2069]], "relaxed_in": "r²SCAN", "starting_structure": "a measured one from the Crystallography Open Database"}, "ground_state": {"method": "r²SCAN", "program": "dft", "energy_above_hull_meV_per_atom": 0, "magnetic_order": "none"}, "notes_on_the_results": {"notes": ["Without the coupling, neither edge is a threefold level that lies clear of the other bands, so no split-off energy is given."]}, "run_times": {"this_property": ["r²SCAN+SOC single point with band energies (24 atoms, 36 k-points, with a search for the band edges): 4.9 min on 16 vCPUs (AMD EPYC)."]}}